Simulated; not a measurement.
{"formula": "CrN", "space_group": "Fm-3m", "property": "the electronic and static permittivities, Born charges and optical vibrations at Γ", "method": {"name": "the dielectric response, starting from the crystal as relaxed in r²SCAN+D4", "program": "our DFT code", "run_in": "PBEsol+U", "as_run": ["Perturbation theory here doesn't take r²SCAN+D4 with spin, so the crystal was relaxed again in PBEsol+U, with a U of 2.8 eV on Cr. Its cell is then 1.1% larger, and its gap on the k-mesh is 0.32 eV."], "in_general": "Perturbation theory gives the electronic permittivity and Born charges, without dispersion corrections. Where it can't take the ground state's functional, the crystal is relaxed in another. Harmonic vibrations give the ions' part. Against measurements, r²SCAN's electronic permittivity was typically 5% off (HSE06's 2%), at worst 31% high or 66% low, and the top frequency 3%. Across 120 crystals, r²SCAN's static permittivity was typically 4% off below 20, and 21% above. Our DFT code gives the electrons' response and force constants. A repeat uses VASP. Our own scripts take slopes where VASP gives only forces or Berry phases, impose symmetry and sum rules, find the modes, and apply Gonze and Lee's formulas.", "caveats": ["In our tests on other crystals, without a U, PBEsol's electronic permittivity was typically 10% above measurement, and more at narrow gaps."]}, "notes": ["Our DFT code calculated the response to a field and the vibrations at Γ by perturbation theory in PBEsol+U, for the relaxed crystal, in its magnetic order and averaged over that order's domains."], "values": {"electronic_permittivity": 20.28, "static_permittivity": 51.8, "refractive_index": 4.503, "birefringence": 0, "lowest_optical_vibration_at_Γ_in_cm⁻¹": 396, "highest_vibration_at_Γ_without_the_longitudinal_shift_in_cm⁻¹": 396, "highest_vibration_at_Γ_with_the_longitudinal_shift_in_cm⁻¹": 634}, "structure": {"cell": {"a": 4.129}, "sites": [["Cr", "4a", 0, 0, 0], ["N", "4b", 0.5, 0.5, 0.5]], "relaxed_in": "r²SCAN+D4", "starting_structure": "a measured one from the Crystallography Open Database"}, "notes_on_the_results": {"notes": ["Perturbation theory here doesn't take r²SCAN+D4 with spin, so the crystal was relaxed again in PBEsol+U, with a U of 2.8 eV on Cr. Its cell is then 1.1% larger, and its gap on the k-mesh is 0.32 eV. In our tests on other crystals, without a U, PBEsol's electronic permittivity was typically 10% above measurement, and more at narrow gaps.", "Electronic permittivity ε∞, with the ions held: 20.28. Well below the gap and above the vibrations, the mean gives a refractive index of 4.503.", "Born charges in e, as means over directions: Cr +4.45, N −4.45.", "Static permittivity, with the ions free and the cell held: 51.8. The ions' part comes from the vibration at 396 cm⁻¹, whose kinetic energy is 79% N and 21% Cr.", "Optical vibrations at Γ, without the longitudinal shift, in cm⁻¹: 396* (×3). Those marked * are infrared-active. With the field that a long polar wave brings, the highest frequency in any direction is 634 cm⁻¹."]}, "run_times": {"this_calculation": ["Our DFT code, PBEsol+U single point, 14 runs (8 atoms, spin-polarised): from 2 s (80 k-points, light settings) to 13 s (640 k-points) on 4 vCPUs (AMD EPYC), summing to 74 s.", "Our DFT code, PBEsol+U search for the lowest filling of the orbitals, 2 runs (8 atoms, 32 k-points, spin-polarised, light settings): 1 to 3 s each on 4 vCPUs.", "Our DFT code, PBEsol+U relaxation (8 atoms, 240 k-points, spin-polarised, 8 steps): 54 s on 4 vCPUs (AMD EPYC).", "Our DFT code, PBEsol+U single point with band energies (8 atoms, 540 k-points, bands at 301 k-points, spin-polarised): 5 s on 16 vCPUs (AMD EPYC).", "Our DFT code, PBEsol+U single point with band energies, 3 runs (8 atoms, 540 k-points, spin-polarised): from 9 s (bands at 28 k-points) to 12 s (bands at 10 k-points) on 4 vCPUs (AMD EPYC), summing to 31 s.", "Our DFT code, PBEsol+U DFPT Γ-point phonons, permittivity and Born charges with their ground state (8 atoms, 540 k-points, 6,048-point k-mesh for the field's response in a reduced basis, spin-polarised): 8.1 min on 32 vCPUs (Intel Xeon).", "Together these used 4.5 vCPU-hours."]}}